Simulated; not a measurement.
{"material": "RuAl(110) on MoO₂(100) (tugarinovite structure)", "family": "metal films on ceramics with which they would react", "design": {"metal": "RuAl(110)", "substrate": "MoO2(100)"}, "interface": "RuAl(110) on MoO₂(100) (tugarinovite structure)", "metal_structure": "caesium chloride", "model": "A clean film on a clean face, at 0 K. It is strained to a common cell with at least six of its atoms to a layer, and never to a smaller one or a multiple of that, even where the two lattices match, so it usually meets the face at many different sites. The work of adhesion is the work to part them, or twice the metal's surface energy if that is less. The contact angle follows from it by the Young–Dupré equation.", "method": "r²SCAN+rVV10 with PAW at 450 eV, in the DFT code. The learned potential PET-MAD searched for the face's reconstruction and the film's placing, and DFT relaxed the lowest that it found, with the ceramic's lower half held and the film's outer layers rigid. There is no dipole correction. Each material's crystal and surface energy, and an insulator's band edges, were calculated once beforehand, and aren't among this design's timed runs.", "check_against_measurements": {"summary": "This method failed its check. On 45 pairs that would react, changes in the work of adhesion were 1.3 J/m² from those of liquid drops, mostly read at second hand, where 0.45 was allowed and predicting none gives 0.94. Under half of the large changes had the right sign. The drops' works were divided by 0.78, for temperature. A real drop lies on the products of its reaction, while this film lies on the unreacted crystal. The angle was not scored, and the height and any barrier are unchecked.", "properties": {}}, "known_limit": "There is no Hubbard U, and no spin unless the metal is a magnet, so the oxide's metal ions at the cut face may be poorly described.", "warnings": ["The film is perfectly ordered, and none of its elements is let gather at a face. Its contact angle is only formal."], "caution": "Some of these results are doubtful; see the notes after them.", "work_of_adhesion_J_per_m2": 2.01, "work_to_part_J_per_m2": 2.01, "work_to_part_before_sides_relax_J_per_m2": 2.62, "work_to_part_by_PET_MAD_J_per_m2": 1.61, "given_back_as_sides_relax_J_per_m2": {"film": 0.1, "ceramic": 0.51}, "contact_angle_degrees": 105, "metal_surface_energy_J_per_m2": 2.7, "ceramic_surface_energy_mean_of_both_faces_J_per_m2": 1.7, "first_layer_above_highest_ceramic_atom_angstrom": 1.68, "first_layer_to_nearest_ceramic_atom": {"Al–O": {"least_angstrom": 1.86, "mean_angstrom": 2.48, "film_atoms": 9, "film_atoms_near_the_least": 4, "near_means_within_angstrom": 0.35}, "Al–Mo": {"least_angstrom": 2.78, "mean_angstrom": 3.04, "film_atoms": 9, "film_atoms_near_the_least": 6, "near_means_within_angstrom": 0.35}, "Ru–O": {"least_angstrom": 1.99, "mean_angstrom": 2.38, "film_atoms": 9, "film_atoms_near_the_least": 5, "near_means_within_angstrom": 0.35}, "Ru–Mo": {"least_angstrom": 2.62, "mean_angstrom": 2.89, "film_atoms": 9, "film_atoms_near_the_least": 6, "near_means_within_angstrom": 0.35}}, "in_the_top_angstrom_of_a_cell_of_the_bare_face": "2 O and 2 Mo", "area_angstrom2": 109.4, "film_principal_strains": [0.0045, -0.0342], "angle_as_laid_between_film_shortest_in_plane_bond_and_face_shortest_repeat_degrees": 30.0, "k_mesh": [3, 2, 1], "crystals": ["MoO₂ is indexed in P21/c, with a = 5.522 Å, b = 4.864 Å, c = 5.625 Å, β = 120.2°, as DFT relaxed it. It started from the Materials Project's entry mp-559140, which PET-MAD relaxed first.", "RuAl is indexed in Pm-3m, with a = 2.977 Å, as DFT relaxed it. It started from the Crystallography Open Database's entry 1527371, which PET-MAD relaxed first."], "structure_relaxed_by_PET_MAD": {"cell_angstrom": [[-9.727, 0.0, 0.0], [-4.864, -11.25, 0.0], [0.0, 0.0, 27.639]], "elements": ["O", "O", "O", "O", "O", "O", "O", "O", "Mo", "Mo", "Mo", "Mo", "Mo", "Mo", "Mo", "Mo", "O", "O", "O", "O", "O", "O", "O", "O", "O", "O", "O", "O", "O", "O", "O", "O", "Mo", "Mo", "Mo", "Mo", "Mo", "Mo", "Mo", "Mo", "O", "O", "O", "O", "O", "O", "O", "O", "O", "O", "O", "O", "O", "O", "O", "O", "Mo", "Mo", "Mo", "Mo", "Mo", "Mo", "Mo", "Mo", "O", "O", "O", "O", "O", "O", "O", "O", "O", "O", "O", "O", "O", "O", "O", "O", "Mo", "Mo", "Mo", "Mo", "Mo", "Mo", "Mo", "Mo", "O", "O", "O", "O", "O", "O", "O", "O", "Al", "Al", "Al", "Al", "Al", "Al", "Al", "Al", "Al", "Ru", "Ru", "Ru", "Ru", "Ru", "Ru", "Ru", "Ru", "Ru", "Al", "Al", "Al", "Al", "Al", "Al", "Al", "Al", "Al", "Ru", "Ru", "Ru", "Ru", "Ru", "Ru", "Ru", "Ru", "Ru", "Al", "Al", "Al", "Al", "Al", "Al", "Al", "Al", "Al", "Ru", "Ru", "Ru", "Ru", "Ru", "Ru", "Ru", "Ru", "Ru", "Al", "Al", "Al", "Al", "Al", "Al", "Al", "Al", "Al", "Ru", "Ru", "Ru", "Ru", "Ru", "Ru", "Ru", "Ru", "Ru"], "positions_angstrom": [[-8.379, -3.522, 5.5], [-3.515, -3.522, 5.5], [-8.379, -9.148, 5.5], [-13.243, -9.148, 5.5], [-8.644, -0.71, 5.5], [-3.781, -0.71, 5.5], [-8.644, -6.335, 5.5], [-3.781, -6.335, 5.5], [-7.446, -1.902, 6.249], [-2.582, -1.902, 6.249], [-7.446, -7.527, 6.249], [-12.31, -7.527, 6.249], [-9.577, -4.714, 6.249], [-4.713, -4.714, 6.249], [-9.577, -10.34, 6.249], [-4.713, -10.34, 6.249], [-5.938, -3.177, 6.699], [-10.801, -3.177, 6.699], [-5.938, -8.802, 6.699], [-10.801, -8.802, 6.699], [-6.222, -0.364, 6.699], [-1.358, -0.364, 6.699], [-6.222, -5.99, 6.699], [-11.085, -5.99, 6.699], [-8.358, -2.34, 7.858], [-3.494, -2.34, 7.858], [-8.358, -7.965, 7.858], [-3.494, -7.965, 7.858], [-8.666, -5.152, 7.859], [-3.802, -5.152, 7.859], [-8.666, -10.777, 7.859], [-13.53, -10.777, 7.859], [-7.222, -0.769, 8.401], [-2.358, -0.769, 8.401], [-7.222, -6.394, 8.401], [-12.085, -6.394, 8.401], [-4.938, -3.582, 8.402], [-9.802, -3.582, 8.402], [-4.938, -9.207, 8.402], [-9.802, -9.207, 8.402], [-5.816, -1.909, 9.159], [-0.953, -1.909, 9.159], [-5.816, -7.534, 9.159], [-10.68, -7.534, 9.159], [-6.343, -4.721, 9.159], [-11.207, -4.721, 9.159], [-6.343, -10.347, 9.159], [-11.207, -10.347, 9.159], [-8.242, -0.73, 10.196], [-3.396, -0.737, 10.228], [-8.239, -6.36, 10.2], [-3.379, -6.376, 10.215], [-8.771, -3.563, 10.202], [-3.926, -3.55, 10.219], [-8.786, -9.19, 10.207], [-13.655, -9.149, 10.203], [-7.309, -4.677, 11.026], [-2.46, -4.683, 10.987], [-7.339, -10.292, 11.008], [-12.207, -10.283, 10.962], [-9.67, -1.858, 10.978], [-4.852, -1.874, 11.006], [-9.667, -7.477, 10.989], [-4.853, -7.455, 11.018], [-5.952, -0.303, 11.604], [-1.06, -0.291, 11.521], [-5.906, -5.901, 11.512], [-10.736, -5.888, 11.556], [-6.283, -3.084, 11.596], [-1.372, -3.091, 11.55], [-6.27, -8.7, 11.52], [-11.097, -8.723, 11.528], [-8.342, -5.113, 12.645], [-3.424, -5.112, 12.62], [-8.37, -10.715, 12.711], [-13.219, -10.718, 12.576], [-8.665, -2.285, 12.626], [-3.837, -2.295, 12.68], [-8.646, -7.904, 12.6], [-3.831, -7.904, 12.642], [-7.327, -3.54, 13.31], [-2.377, -3.453, 13.198], [-7.243, -9.106, 13.301], [-12.157, -9.122, 13.158], [-4.878, -0.685, 13.214], [-9.741, -0.665, 13.189], [-4.802, -6.25, 13.387], [-9.744, -6.347, 13.246], [-5.855, -4.676, 13.796], [-10.662, -4.667, 14.016], [-5.82, -10.301, 13.764], [-10.888, -10.391, 14.037], [-6.324, -1.917, 14.155], [-1.433, -1.866, 13.857], [-6.214, -7.513, 13.882], [-11.123, -7.562, 13.757], [-23.214, -17.437, 15.919], [-21.636, -13.702, 15.858], [-19.967, -9.946, 15.743], [-20.53, -18.737, 15.761], [-18.807, -14.974, 15.882], [-17.373, -11.203, 15.866], [-25.935, -16.196, 15.762], [-24.245, -12.465, 15.976], [-27.624, -19.991, 15.932], [-25.419, -18.706, 15.718], [-23.756, -14.931, 15.647], [-22.118, -11.192, 15.67], [-22.741, -19.95, 15.758], [-21.035, -16.161, 15.696], [-19.462, -12.496, 15.78], [-18.357, -17.487, 15.745], [-16.716, -13.653, 15.734], [-15.172, -10.041, 15.708], [-24.045, -19.315, 17.935], [-22.443, -15.574, 17.88], [-20.806, -11.826, 17.893], [-21.352, -20.577, 17.891], [-19.701, -16.833, 17.893], [-18.094, -13.084, 17.918], [-26.735, -18.098, 17.925], [-25.12, -14.324, 17.885], [-23.478, -10.584, 17.895], [-24.599, -16.82, 17.892], [-22.942, -13.087, 17.93], [-26.184, -20.583, 17.901], [-21.858, -18.07, 17.882], [-20.263, -14.352, 17.91], [-18.65, -10.58, 17.901], [-17.532, -15.583, 17.92], [-15.932, -11.81, 17.944], [-19.201, -19.336, 17.905], [-23.227, -17.453, 20.034], [-21.606, -13.703, 20.034], [-19.985, -9.953, 20.034], [-20.525, -18.704, 20.034], [-18.904, -14.953, 20.034], [-17.283, -11.203, 20.034], [-25.93, -16.203, 20.034], [-24.308, -12.453, 20.034], [-27.551, -19.954, 20.034], [-25.389, -18.703, 20.034], [-23.768, -14.953, 20.034], [-22.147, -11.203, 20.034], [-22.687, -19.954, 20.034], [-21.066, -16.203, 20.034], [-19.445, -12.453, 20.034], [-18.364, -17.453, 20.034], [-16.743, -13.703, 20.034], [-15.121, -9.953, 20.034], [-24.038, -19.328, 22.139], [-22.417, -15.578, 22.139], [-20.796, -11.828, 22.139], [-21.336, -20.578, 22.139], [-19.715, -16.828, 22.139], [-18.094, -13.078, 22.139], [-26.74, -18.078, 22.139], [-25.119, -14.328, 22.139], [-23.498, -10.578, 22.139], [-24.578, -16.828, 22.139], [-22.957, -13.078, 22.139], [-26.2, -20.578, 22.139], [-21.876, -18.078, 22.139], [-20.255, -14.328, 22.139], [-18.634, -10.578, 22.139], [-17.553, -15.578, 22.139], [-15.932, -11.828, 22.139], [-19.174, -19.328, 22.139]]}, "structure_relaxed_by_DFT": {"cell_angstrom": [[-9.727, 0.0, 0.0], [-4.864, -11.25, 0.0], [0.0, 0.0, 27.639]], "elements": ["O", "O", "O", "O", "O", "O", "O", "O", "Mo", "Mo", "Mo", "Mo", "Mo", "Mo", "Mo", "Mo", "O", "O", "O", "O", "O", "O", "O", "O", "O", "O", "O", "O", "O", "O", "O", "O", "Mo", "Mo", "Mo", "Mo", "Mo", "Mo", "Mo", "Mo", "O", "O", "O", "O", "O", "O", "O", "O", "O", "O", "O", "O", "O", "O", "O", "O", "Mo", "Mo", "Mo", "Mo", "Mo", "Mo", "Mo", "Mo", "O", "O", "O", "O", "O", "O", "O", "O", "O", "O", "O", "O", "O", "O", "O", "O", "Mo", "Mo", "Mo", "Mo", "Mo", "Mo", "Mo", "Mo", "O", "O", "O", "O", "O", "O", "O", "O", "Al", "Al", "Al", "Al", "Al", "Al", "Al", "Al", "Al", "Ru", "Ru", "Ru", "Ru", "Ru", "Ru", "Ru", "Ru", "Ru", "Al", "Al", "Al", "Al", "Al", "Al", "Al", "Al", "Al", "Ru", "Ru", "Ru", "Ru", "Ru", "Ru", "Ru", "Ru", "Ru", "Al", "Al", "Al", "Al", "Al", "Al", "Al", "Al", "Al", "Ru", "Ru", "Ru", "Ru", "Ru", "Ru", "Ru", "Ru", "Ru", "Al", "Al", "Al", "Al", "Al", "Al", "Al", "Al", "Al", "Ru", "Ru", "Ru", "Ru", "Ru", "Ru", "Ru", "Ru", "Ru"], "positions_angstrom": [[-8.379, -3.522, 5.5], [-3.515, -3.522, 5.5], [-8.379, -9.148, 5.5], [-13.243, -9.148, 5.5], [-8.644, -0.71, 5.5], [-3.781, -0.71, 5.5], [-8.644, -6.335, 5.5], [-3.781, -6.335, 5.5], [-7.446, -1.902, 6.249], [-2.582, -1.902, 6.249], [-7.446, -7.527, 6.249], [-12.31, -7.527, 6.249], [-9.577, -4.714, 6.249], [-4.713, -4.714, 6.249], [-9.577, -10.34, 6.249], [-4.713, -10.34, 6.249], [-5.938, -3.177, 6.699], [-10.801, -3.177, 6.699], [-5.938, -8.802, 6.699], [-10.801, -8.802, 6.699], [-6.222, -0.364, 6.699], [-1.358, -0.364, 6.699], [-6.222, -5.99, 6.699], [-11.085, -5.99, 6.699], [-8.358, -2.34, 7.858], [-3.494, -2.34, 7.858], [-8.358, -7.965, 7.858], [-3.494, -7.965, 7.858], [-8.666, -5.152, 7.859], [-3.802, -5.152, 7.859], [-8.666, -10.777, 7.859], [-13.53, -10.777, 7.859], [-7.222, -0.769, 8.401], [-2.358, -0.769, 8.401], [-7.222, -6.394, 8.401], [-12.085, -6.394, 8.401], [-4.938, -3.582, 8.402], [-9.802, -3.582, 8.402], [-4.938, -9.207, 8.402], [-9.802, -9.207, 8.402], [-5.816, -1.909, 9.159], [-0.953, -1.909, 9.159], [-5.816, -7.534, 9.159], [-10.68, -7.534, 9.159], [-6.343, -4.721, 9.159], [-11.207, -4.721, 9.159], [-6.343, -10.347, 9.159], [-11.207, -10.347, 9.159], [-8.226, -0.742, 10.201], [-3.388, -0.75, 10.218], [-8.224, -6.374, 10.205], [-3.363, -6.383, 10.209], [-8.773, -3.579, 10.191], [-3.93, -3.562, 10.221], [-8.785, -9.201, 10.204], [-13.655, -9.18, 10.211], [-7.322, -4.672, 10.997], [-2.449, -4.692, 10.984], [-7.341, -10.302, 10.997], [-12.196, -10.307, 10.966], [-9.664, -1.872, 10.959], [-4.843, -1.888, 10.998], [-9.655, -7.488, 10.987], [-4.836, -7.494, 10.976], [-5.918, -0.304, 11.582], [-1.053, -0.295, 11.489], [-5.892, -5.89, 11.493], [-10.726, -5.895, 11.537], [-6.28, -3.098, 11.573], [-1.372, -3.099, 11.515], [-6.286, -8.717, 11.534], [-11.086, -8.737, 11.51], [-8.329, -5.116, 12.621], [-3.449, -5.124, 12.627], [-8.358, -10.723, 12.686], [-13.221, -10.754, 12.583], [-8.645, -2.317, 12.586], [-3.805, -2.302, 12.638], [-8.648, -7.93, 12.624], [-3.829, -7.936, 12.629], [-7.305, -3.548, 13.306], [-2.375, -3.498, 13.151], [-7.216, -9.145, 13.303], [-12.153, -9.157, 13.114], [-4.859, -0.712, 13.198], [-9.748, -0.744, 13.128], [-4.865, -6.314, 13.18], [-9.739, -6.374, 13.215], [-5.877, -4.726, 13.788], [-10.665, -4.662, 13.973], [-5.809, -10.35, 13.746], [-10.885, -10.399, 14.023], [-6.225, -1.969, 14.088], [-1.457, -1.866, 13.814], [-6.252, -7.487, 13.867], [-11.145, -7.555, 13.745], [-23.27, -17.321, 15.902], [-21.705, -13.583, 15.796], [-20.026, -9.874, 15.722], [-20.58, -18.643, 15.71], [-18.857, -14.863, 15.863], [-17.433, -11.122, 15.86], [-25.959, -16.127, 15.723], [-24.304, -12.353, 15.977], [-27.682, -19.879, 15.905], [-25.436, -18.645, 15.713], [-23.809, -14.805, 15.606], [-22.215, -11.074, 15.665], [-22.815, -19.855, 15.789], [-21.084, -16.071, 15.68], [-19.538, -12.398, 15.785], [-18.405, -17.377, 15.796], [-16.757, -13.584, 15.716], [-15.251, -9.924, 15.699], [-24.086, -19.21, 17.957], [-22.516, -15.465, 17.872], [-20.881, -11.717, 17.894], [-21.422, -20.474, 17.887], [-19.744, -16.724, 17.888], [-18.15, -12.991, 17.907], [-26.797, -18.002, 17.915], [-25.168, -14.217, 17.872], [-23.534, -10.472, 17.887], [-24.663, -16.717, 17.869], [-22.996, -12.986, 17.91], [-26.23, -20.474, 17.874], [-21.899, -17.951, 17.859], [-20.327, -14.256, 17.877], [-18.719, -10.494, 17.885], [-17.574, -15.476, 17.9], [-15.996, -11.706, 17.917], [-19.269, -19.237, 17.889], [-23.286, -17.356, 20.007], [-21.665, -13.606, 20.007], [-20.044, -9.856, 20.007], [-20.584, -18.606, 20.007], [-18.963, -14.856, 20.007], [-17.342, -11.106, 20.007], [-25.988, -16.106, 20.007], [-24.367, -12.356, 20.007], [-27.61, -19.856, 20.007], [-25.448, -18.606, 20.007], [-23.827, -14.856, 20.007], [-22.206, -11.106, 20.007], [-22.746, -19.856, 20.007], [-21.125, -16.106, 20.007], [-19.503, -12.356, 20.007], [-18.423, -17.356, 20.007], [-16.801, -13.606, 20.007], [-15.18, -9.856, 20.007], [-24.097, -19.231, 22.112], [-22.476, -15.481, 22.112], [-20.854, -11.731, 22.112], [-21.395, -20.481, 22.112], [-19.774, -16.731, 22.112], [-18.152, -12.981, 22.112], [-26.799, -17.981, 22.112], [-25.178, -14.231, 22.112], [-23.556, -10.481, 22.112], [-24.637, -16.731, 22.112], [-23.016, -12.981, 22.112], [-26.259, -20.481, 22.112], [-21.935, -17.981, 22.112], [-20.314, -14.231, 22.112], [-18.693, -10.481, 22.112], [-17.612, -15.481, 22.112], [-15.991, -11.731, 22.112], [-19.233, -19.231, 22.112]]}, "notes_on_the_results": {"warnings": ["The ceramic's top, from which the height is taken, is at its highest O, and 0.21 Å above the bare face's. Of the atoms in its outer 1 Å, 2 of 8 O have risen by 0.15 to 0.21 Å, 2 of 8 Mo have risen by 0.18 Å and 2 of 8 O have sunk by 0.13 Å. The rest have kept their heights within 0.1 Å.", "By PET-MAD's energies of known phases, these two would react, by 0.63 eV an atom. This is their contact before any new phase has grown."]}, "run_times": ["search of a film's placings with PET-MAD (168 atoms): 125 s on 16 vCPUs (AMD EPYC).", "r²SCAN+rVV10 relaxation of a slab, 5 runs (72 to 168 atoms): 55 to 1,101 s each on 16 vCPUs (AMD EPYC, Intel Xeon)."]}